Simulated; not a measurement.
{"formula": "FrAs4O6Cl", "space_group": "P6/mmm", "property": "spin–orbit splittings at the band edges", "method": {"name": "r²SCAN with spin–orbit coupling", "program": "dft", "known_error": "In our tests on 11 semiconductors with no atom heavier than tellurium, r²SCAN's split-off energies were typically 5% under the measured ones (in Carrier and Wei, arXiv:cond-mat/0403409), while its gaps are usually too narrow, and its spin splittings have had only one test against measurement (Sakano et al., arXiv:1205.3005)."}, "notes": ["The bands, and so the gap, were made self-consistent with spin–orbit coupling, with no atom moved.", "The crystal has an inversion, which with time reversal keeps every level twofold, so no band's spins are split.", "The remaining notes are on the crystal's structure and ground state.", "Nearly all the compounds of Fr from which the hull is built are copies of like elements' compounds, so a missing competing phase is likelier than usual.", "The gap in r²SCAN+rVV10 is typically 20 to 30% too narrow, by our tests."], "values": {"r²SCAN_gap_without_the_coupling_eV": 3.95, "r²SCAN_gap_with_the_coupling_eV": 3.94, "valence_top_at": "M", "conduction_bottom_at": "Γ", "valence_spin_splitting_meV": 0, "valence_spin_splitting_coefficient_α_eV_Å": 0, "conduction_spin_splitting_meV": 0, "conduction_spin_splitting_coefficient_α_eV_Å": 0}, "structure": {"cell": {"a": 5.261, "c": 9.635}, "sites": [["Fr", "1a", 0, 0, 0], ["As", "4h", "1/3", "2/3", 0.3124], ["O", "6i", 0.5, 0, 0.2114], ["Cl", "1b", 0, 0, 0.5]], "relaxed_in": "r²SCAN+rVV10", "starting_structure": "a guess, made by putting other elements into another crystal's structure, with its cell estimated from like compounds, by learned potentials and a fit to DFT's volumes"}, "ground_state": {"method": "r²SCAN+rVV10", "program": "dft", "energy_above_hull_meV_per_atom": 0, "magnetic_order": "none"}, "notes_on_the_results": {"notes": ["Without the coupling, the conduction edge at Γ has three levels within 199 meV. With it, the second pair of levels there lies 161 meV higher than the first, and the third 246 meV higher. The closest fit to one threefold level has a split-off energy of 110 meV. That doesn't count as a value, since the fit misses one of the levels by 20 meV.", "Without the coupling, the valence edge isn't a threefold level that lies clear of the other bands, so it gets no split-off energy."]}, "run_times": {"this_property": ["r²SCAN single point, 2 runs (12 atoms): 12 s (75 k-points) and 26 s (196 k-points) on 4 vCPUs (Intel Xeon).", "r²SCAN single point with band energies, 2 runs (12 atoms, 75 k-points): 14 s (bands at 9 k-points) and 26 s (bands at 49 k-points) on 4 vCPUs (Intel Xeon).", "r²SCAN+SOC single point with band energies (12 atoms, 75 k-points, with a search for the band edges over many further k-points): 48 s on 16 vCPUs (AMD EPYC).", "Together these used 18 vCPU-minutes."]}}